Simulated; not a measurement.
{"formula": "ScVRu", "space_group": "Cmcm", "property": "magnetocrystalline anisotropy and orbital moments", "method": {"name": "r²SCAN with spin–orbit coupling, in the projected form, by second variation, summed by tetrahedra", "program": "dft", "known_error": "On 20 ferromagnetic metals in our tests, given their measured structures and orders, it had the measured easy direction for 16 and the anisotropy constant within a factor of two for 10, but another order can reverse its sign. r²SCAN has no unique form for spins that can tilt. On 60 random magnets with small cells, in the DFT code but with smearing, older PAW data and coarser k-meshes, the spin–orbit part in its multicollinear form, which we trust less, differed from the projected form's by a median of 21%, and had the other sign for 6. In the projected form, second variation came within 10% of self-consistent runs for 56 of the 58 of those that had both."}, "notes": ["In the calculated order, spins are opposed in half of the V–V pairs at 2.73 Å and in all at 3.13 Å. The real crystal's pattern can be another.", "The anisotropy is for 0 K, and includes the dipolar energy. We haven't tested the orbital moments against measurements.", "The remaining notes are on the crystal's structure and ground state.", "r²SCAN can give a metal moments that are too large, or that the real one lacks, and can choose the wrong order."], "caution": "The crystal's structure or ground state is in some doubt; see the notes after the results.", "values": {"anisotropy_constant_MJ_per_m3": 0.076, "anisotropy_energy_meV_per_magnetic_atom": 0.022, "easy_axis": "[1 −0.11 0]", "hard_axis": "c", "direction_is_clear_of_the_k_point_error": true, "orbital_moments_μB": {"spins along [1 −0.11 0]": {"V": -0.016, "Ru": 0.004}, "spins along [1 0.47 0]": {"V": -0.011, "Ru": -0.001}}}, "structure": {"cell": {"a": 3.133, "b": 13.71, "c": 4.417}, "sites": [["Sc", "4c", 0, 0.0812, 0.25], ["V", "4c", 0, 0.7628, 0.25], ["Ru", "4c", 0, 0.4056, 0.25]], "relaxed_in": "r²SCAN", "starting_structure": "a calculated one from the Alexandria database"}, "ground_state": {"method": "r²SCAN", "program": "dft", "energy_above_hull_meV_per_atom": 89, "magnetic_order": "antiferromagnetic"}, "notes_on_the_results": {"notes": ["Spin–orbit coupling is added to the collinear state by second variation. In r²SCAN the spin moments within atomic spheres are Sc ±0.04, V ±0.94, Ru ±0.07 μB.", "The easiest direction is [1 −0.11 0]. Spins along [1 0.47 0] cost 0.0225 meV per magnetic atom more, and along c, the hardest, 0.0487. The barrier between the first two is K = 0.076 MJ/m³, to within about 0.010 from the k-points and how they are summed. The order has less symmetry than the crystal, and this is for the domain whose spins are reversed by the shortest step along [1 −1 0] and kept by that along [110].", "In meV per magnetic atom, the energy along [1 0.47 0] less that along [1 −0.11 0] is made of +0.0202 from spin–orbit coupling in second variation with smearing, +0.0060 from removing the smearing and −0.0038 from the dipolar fields between the atoms (without a sample's shape). Half the change in each element's spin–orbit energy is Sc −0.0004, V +0.0176, Ru +0.0036. That splits what two elements cause together equally between them, and would add up to the first part if second order were exact.", "Orbital moments are means over a site's atoms, projected on orthogonalised (Löwdin) atomic orbitals, in second variation, and positive where parallel to the atom's spin.", "The dipolar part is summed over the spin density of the run without spin–orbit coupling. It leaves out each atom's field on itself, taking an atom to be all the points that lie nearest to it. With touching spheres as the atoms, it would be −0.0034 meV per magnetic atom, in place of −0.0038.", "In its projected form, r²SCAN sees the spin density only along the direction that is being tested, so a tilt of the spins away from that direction has no exchange field.", "The finest k-mesh has 1,728 points. The directions' energies are summed on it by tetrahedra, which have no smearing but converge more slowly with the k-mesh. The density, the spin and orbital moments and the elements' shares have a Gaussian smearing of 0.1 eV. The PAW data and the cutoff, of 495 eV, are the defaults of the DFT code.", "The remaining notes are on the crystal's structure and ground state.", "In its magnetic order, a distortion strains the crystal by up to 0.6% and shifts atoms by up to 0.02 Å, which is averaged out in the structure that is given."]}, "run_times": {"this_property": ["r²SCAN single point (12 atoms, 216 k-points, spin-polarised): 87 s on 8 vCPUs (Intel Xeon).", "NumPy and SciPy, dipolar sum over the spin density: 11 s on 8 vCPUs (Intel Xeon).", "r²SCAN single point with force-theorem magnetic anisotropy, continued from the converged state (12 atoms, 216 k-points, 1,728-point k-mesh for the non-self-consistent bands, spin-polarised): 9.1 min on 8 vCPUs (Intel Xeon).", "Together these used 86 vCPU-minutes."]}}